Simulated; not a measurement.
{"formula": "V4Mo2In3C3", "space_group": "C2/c", "property": "relaxed structure and formation energy", "method": {"name": "r²SCAN", "program": "dft", "known_error": "On alloys and other crystals with few anions or none in our tests, it missed measured formation enthalpies by 0.05 eV per atom and volumes by 1.5% on average. Its competing phases and elements may have used any of our builds. Put on one zero, their energies agreed within 0.13 meV per atom in nine of ten, but about one magnetic run in fifty ended in another state."}, "notes": ["A learned potential took the relaxation's first steps, and DFT finished it. No distortion of lower symmetry was looked for, except any that an order of spins or orbitals brings, so the crystal may be unstable against one.", "The hull is built from a list of measured and predicted phases of these elements, in the same method. Most of those were relaxed by a learned potential and then loosely by DFT, which in a few left the potential's cell as it was.", "In our tests the cohesive energies of 22 transition metals missed by 0.4 eV per atom on average, and a compound carries its elements' errors in proportion.", "The states at the Fermi level are averaged over about 0.1 eV.", "A label such as V1 counts that element's sites, in the structure's order.", "Our list of phases has no other structure of this formula, so none was compared."], "values": {"formation_energy_eV_per_atom": -0.307, "energy_above_hull_meV_per_atom": 90, "cohesive_energy_eV_per_atom": 5.31, "band_gap_eV": 0.0, "states_at_fermi_level_per_eV_per_atom": 0.62, "unenhanced_sommerfeld_coefficient_mJ_per_K2_per_mol_of_atoms": 1.47, "density_g_per_cm3": 7.83, "volume_Å3_per_atom": 13.72, "magnetic_order": "none", "dimensions_of_bonding": 3, "is_polar": false, "nearest_neighbours_Å": {"V–C": 2.02, "Mo–C": 2.09, "Mo–In": 2.92}, "neighbours": {"V1 and V2": "3 C at 2.02 to 2.05 Å, 5 V at 2.76 to 3.07 Å, 4 Mo at 2.77 to 3.07 Å and 3 In at 2.93 to 2.94 Å", "Mo": "3 C (1 at 2.09 and 2 at 2.12 Å), 8 V at 2.77 to 3.07 Å, 1 Mo at 2.79 Å and 3 In (2 at 2.92 and 1 at 2.93 Å)", "In1 and In2": "2 Mo at 2.92 to 2.93 Å, 4 V at 2.93 to 2.94 Å and 6 In at 3.03 to 3.08 Å [anticuboctahedron]", "C1 and C2": "4 V at 2.02 to 2.05 Å and 2 Mo at 2.09 to 2.12 Å [CV₄Mo₂ octahedron, angles 82 to 98°]"}, "lowest_mixture_of_other_formulas": [{"formula": "V6C5", "space_group": "P3_112", "share_of_atoms": 0.55, "formation_energy_eV_per_atom": -0.662, "structure_is_from": "the Materials Project"}, {"formula": "MoIn4", "space_group": "Im-3m", "share_of_atoms": 0.312, "formation_energy_eV_per_atom": -0.06, "structure_is_from": "Alexandria"}, {"formula": "V2Mo7", "space_group": "P-3m1", "share_of_atoms": 0.113, "formation_energy_eV_per_atom": -0.098, "structure_is_by_analogy": true}, {"formula": "VMo2", "space_group": "I4/mmm", "share_of_atoms": 0.025, "formation_energy_eV_per_atom": -0.131, "structure_is_from": "Alexandria"}], "energy_above_that_mixture_meV_per_atom": 90}, "structure": {"cell": {"a": 9.139, "b": 5.28, "c": 13.982, "beta": 102.6}, "sites": [["V", "8f", 0.1092, 0.0868, 0.0774], ["V", "8f", 0.2259, 0.0813, 0.4226], ["Mo", "8f", 0.0548, 0.4184, 0.9197], ["In", "4e", 0, 0.9204, 0.25], ["In", "8f", 0.1691, 0.4144, 0.251], ["C", "4c", 0.25, 0.25, 0], ["C", "8f", 0.087, 0.2388, 0.5]], "relaxed_in": "r²SCAN", "before_relaxation": {"source": "a calculated one from the Open Quantum Materials Database", "space_group": "C2/c", "cell": {"a": 9.193, "b": 5.307, "c": 14.044, "beta": 102.58}, "sites": [["V", "8f", 0.109, 0.0866, 0.0771], ["V", "8f", 0.226, 0.0819, 0.423], ["Mo", "8f", 0.0552, 0.4181, 0.9197], ["In", "4e", 0, 0.9216, 0.25], ["In", "8f", 0.1693, 0.4149, 0.2507], ["C", "4c", 0.25, 0.25, 0], ["C", "8f", 0.0866, 0.2398, 0.5]]}}, "notes_on_the_results": {"notes": ["Through its 3 C, each V shares edges with 2 V and 1 Mo, and corners with 5 V (V–C–V 95 to 180°) and 4 Mo. Through its 3 C, Mo shares edges with 2 V and 1 Mo, and corners with 8 V and 1 Mo (Mo–C–Mo 180°). That count leaves out In.", "The formation energy is relative to bcc V, bcc Mo, tetragonal In and graphite.", "No lower state came from starting with parallel or opposed spins."]}, "run_times": {"relaxation_and_ground_state": ["The learned potential PET-OMat, first guess at the structure, which DFT may not use (24 atoms): 12 s on 4 vCPUs (AMD EPYC).", "r²SCAN single point, 12 runs: from 10 s (24 atoms, 96 k-points, light settings) to 2.4 min (24 atoms, 96 k-points, spin-polarised, light settings) on 16 vCPUs (Intel Xeon), summing to 8.7 min.", "r²SCAN relaxation (24 atoms, 120 k-points, 6 steps): 26 s on 16 vCPUs (Intel Xeon).", "r²SCAN single point with band energies (24 atoms, 160 k-points, bands at 215 k-points): 43 s on 16 vCPUs (Intel Xeon).", "Together these used 2.6 vCPU-hours."]}}